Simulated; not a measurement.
{"formula": "Ca4TbO(BO3)3", "space_group": "Cm", "property": "phonon spectrum", "method": {"name": "harmonic phonons by finite displacements in r²SCAN", "program": "Our DFT code for the forces and phonopy 4.13 for the interpolation, with our own scripts for the force constants and sums", "known_error": "In our tests of r²SCAN on insulators without moments, the highest optical frequency at Γ, without any longitudinal shift, was typically 1.3% from the measured one (91 crystals) and the entropy at 298 K 1.2% (62), with nine in ten within about 6 and 4%, but one soft polar mode was 30% too low."}, "notes": ["The force constants are from frozen waves at 6 distinct wavevectors, on a superlattice that is at least 7 Å across.", "The LO–TO splitting is from Born charges and ε∞ found by perturbation theory in our DFT code with r²SCAN.", "The optical frequencies at Γ are without the shift of the longitudinal modes.", "The sums over the modes are given whether or not the crystal survives to each temperature, and leave out anharmonicity and thermal expansion.", "The sums also lack the part of the 4f electrons that are held in the core.", "An instability between the calculated wavevectors could be missed, as could a weak one to a uniform strain.", "The Debye temperature is that of a Debye spectrum with the same mean frequency, and can lie far from the usual one, which rests on the sound waves.", "The dispersion's lines are in the reciprocal axes of the conventional cell, and run from Γ up to the wave that doubles the primitive cell. A point with * is interpolated, which is least sure for the lowest branches, and can make a real mode imaginary. At ζ = 0 the longitudinal modes have their shift for that direction. On a superlattice under 10 Å across, a low mode with * can be off by half or more, as one was in our test of HfVGe. Here the interpolation may well make the lowest modes too soft.", "Wavevectors q are in the reciprocal axes of the conventional cell. After ≡ comes the shortest equivalent one.", "Our tests of these vibrations against measurement had no crystal with a partly filled 4f shell in the core.", "The remaining notes are on the crystal's structure and ground state.", "Tb is calculated as trivalent, with its 4f electrons held in the core, so their moment and levels are left out. Its PAW file is pslibrary's, regenerated with an added f projector that was set by agreement with VASP.", "Tb's filled 4f level can really lie above the anions' bands, and narrow the gap greatly.", "The gap in r²SCAN is usually too narrow, unless a real 4f level lies inside it."], "caution": "Some of these results are doubtful; see the notes after them.", "structure": {"cell": {"a": 8.064, "b": 15.968, "c": 3.536, "beta": 101.28}, "sites": [["Ca", "4b", 0, 0.1122, 0], ["Ca", "4b", 0.1215, 0.3171, 0.3268], ["Tb", "2a", 0.3605, 0, 0.6739], ["B", "2a", 0.7324, 0, 0.3723], ["B", "4b", 0.309, 0.1938, 0.7545], ["O", "2a", 0.1879, 0, 0.0945], ["O", "2a", 0.5581, 0, 0.2757], ["O", "4b", 0.1508, 0.1722, 0.5574], ["O", "4b", 0.3188, 0.4252, 0.4205], ["O", "4b", 0.3298, 0.2683, 0.9521], ["O", "4b", 0.4458, 0.1414, 0.75]], "relaxed_in": "r²SCAN", "starting_structure": "a calculated one from the Open Quantum Materials Database"}, "values": {"has_imaginary_modes": false, "highest_frequency_cm-1": 1367, "optical_frequencies_at_gamma_cm-1": [50, 95, 106, 112, 127, 134, 142, 152, 162, 174, 198, 212, 237, 243, 246, 248, 253, 260, 270, 281, 293, 296, 298, 302, 302, 308, 311, 322, 329, 338, 379, 389, 464, 589, 598, 601, 610, 622, 630, 737, 745, 747, 937, 939, 950, 1231, 1257, 1272, 1292, 1315, 1355], "highest_longitudinal_frequency_at_gamma_cm-1": 1363, "frequencies_at_zone_boundary_cm-1": {"q = (1/2, 1/2, 0)": [42, 59, 81, 86, 89, 98, 116, 124, 124, 134, 154, 168, 182, 197, 202, 224, 239, 247, 251, 258, 264, 266, 268, 282, 292, 302, 306, 309, 314, 320, 338, 344, 385, 390, 398, 491, 589, 596, 605, 615, 623, 634, 737, 746, 747, 937, 938, 951, 1246, 1260, 1267, 1326, 1359, 1367], "q = (1, 0, 0) ≡ (0, 1, 0)": [46, 55, 60, 72, 78, 109, 117, 121, 125, 139, 152, 165, 190, 205, 218, 220, 240, 246, 253, 259, 268, 270, 272, 278, 296, 297, 307, 310, 311, 314, 321, 340, 389, 403, 422, 466, 589, 597, 605, 611, 619, 635, 737, 746, 748, 937, 939, 951, 1252, 1254, 1275, 1327, 1348, 1362], "q = (1/2, 1/2, 1/2)": [60, 81, 102, 119, 123, 135, 154, 158, 163, 180, 190, 194, 206, 221, 224, 229, 250, 254, 257, 260, 281, 284, 289, 295, 299, 305, 307, 311, 319, 328, 335, 344, 350, 376, 418, 495, 589, 596, 601, 608, 611, 619, 769, 769, 773, 933, 934, 943, 1239, 1246, 1252, 1265, 1284, 1285], "q = (1, 0, 1/2) ≡ (0, 1, 1/2)": [61, 93, 103, 125, 132, 134, 146, 154, 170, 172, 192, 194, 196, 212, 213, 239, 244, 248, 268, 269, 276, 293, 293, 297, 297, 304, 305, 315, 317, 321, 331, 338, 358, 387, 416, 493, 587, 595, 604, 605, 614, 619, 769, 769, 773, 933, 934, 943, 1239, 1240, 1258, 1263, 1279, 1292], "q = (0, 0, 1/2)": [71, 78, 103, 119, 130, 137, 142, 180, 181, 182, 186, 196, 201, 203, 209, 232, 235, 251, 263, 264, 281, 283, 291, 295, 298, 299, 308, 317, 319, 332, 337, 350, 355, 369, 420, 496, 587, 595, 598, 613, 614, 615, 768, 770, 773, 933, 935, 943, 1239, 1245, 1253, 1265, 1279, 1290]}, "dispersion_cm-1": {"(ζ, 0, 0)": {"ζ = 0": [0, 0, 0, 50, 96, 106, 114, 128, 134, 142, 153, 162, 181, 198, 212, 237, 246, 247, 251, 254, 263, 271, 283, 294, 296, 298, 302, 303, 311, 311, 329, 338, 379, 389, 411, 501, 589, 597, 601, 612, 622, 633, 737, 745, 748, 937, 939, 950, 1251, 1257, 1292, 1315, 1355, 1359], "ζ = 1/2*": [25, 60, 71, 87, 94, 101, 120, 121, 126, 137, 155, 161, 185, 191, 215, 222, 238, 242, 251, 256, 264, 266, 272, 279, 296, 302, 305, 311, 314, 318, 338, 342, 390, 390, 393, 492, 588, 599, 600, 616, 623, 634, 737, 745, 747, 938, 938, 951, 1251, 1256, 1266, 1326, 1359, 1367], "ζ = 1": [46, 55, 60, 72, 78, 109, 117, 121, 125, 139, 152, 165, 190, 205, 218, 220, 240, 246, 253, 259, 268, 270, 272, 278, 296, 297, 307, 310, 311, 314, 321, 340, 389, 403, 422, 466, 589, 597, 605, 611, 619, 635, 737, 746, 748, 937, 939, 951, 1252, 1254, 1275, 1327, 1348, 1362]}, "(0, ζ, 0)": {"ζ = 0": [0, 0, 0, 50, 95, 106, 112, 127, 142, 148, 152, 168, 174, 201, 220, 243, 245, 248, 252, 253, 260, 272, 281, 293, 296, 302, 302, 308, 311, 317, 322, 338, 375, 389, 438, 464, 592, 598, 601, 610, 623, 630, 737, 747, 747, 937, 939, 950, 1231, 1272, 1292, 1315, 1348, 1362], "ζ = 1/2*": [28, 41, 57, 68, 83, 95, 116, 118, 131, 140, 158, 171, 181, 208, 214, 234, 243, 249, 252, 254, 264, 270, 274, 287, 296, 299, 304, 306, 313, 318, 321, 340, 386, 390, 432, 465, 592, 595, 607, 608, 621, 633, 737, 747, 748, 937, 939, 951, 1237, 1269, 1279, 1322, 1348, 1362], "ζ = 1": [46, 55, 60, 72, 78, 109, 117, 121, 125, 139, 152, 165, 190, 205, 218, 220, 240, 246, 253, 259, 268, 270, 272, 278, 296, 297, 307, 310, 311, 314, 321, 340, 389, 403, 422, 466, 589, 597, 605, 611, 619, 635, 737, 746, 748, 937, 939, 951, 1252, 1254, 1275, 1327, 1348, 1362]}, "(0, 0, ζ)": {"ζ = 0": [0, 0, 0, 50, 99, 106, 115, 127, 134, 142, 154, 162, 180, 198, 212, 237, 245, 246, 249, 260, 271, 273, 287, 296, 298, 302, 302, 308, 309, 311, 329, 336, 357, 379, 461, 472, 589, 597, 602, 612, 622, 630, 740, 745, 770, 937, 939, 950, 1231, 1257, 1292, 1298, 1316, 1355], "ζ = 1/4*": [29, 72, 72, 102, 126, 130, 138, 145, 160, 170, 180, 188, 207, 211, 224, 228, 232, 242, 242, 254, 265, 266, 286, 288, 297, 300, 310, 312, 317, 317, 338, 339, 365, 376, 444, 482, 589, 596, 598, 612, 619, 624, 756, 759, 772, 934, 935, 946, 1231, 1255, 1273, 1276, 1302, 1319], "ζ = 1/2": [71, 78, 103, 119, 130, 137, 142, 180, 181, 182, 186, 196, 201, 203, 209, 232, 235, 251, 263, 264, 281, 283, 291, 295, 298, 299, 308, 317, 319, 332, 337, 350, 355, 369, 420, 496, 587, 595, 598, 613, 614, 615, 768, 770, 773, 933, 935, 943, 1239, 1245, 1253, 1265, 1279, 1290]}}, "density_of_states": {"bin_width_cm-1": 100, "percent_of_modes": [7, 17, 23, 17, 4, 4, 7, 6, 0, 6, 0, 0, 8, 3]}, "mean_frequency_cm-1": 464, "mean_frequency_by_element_cm-1": {"Ca": 226, "Tb": 131, "B": 903, "O": 461}, "debye_temperature_of_the_mean_frequency_K": 890, "widest_gap_cm-1": 280, "branch_groups": [{"branches": 36, "range_cm-1": [0, 500], "kinetic_energy_percent": {"O": 54, "Ca": 33}}, {"branches": 6, "range_cm-1": [586, 636], "kinetic_energy_percent": {"O": 91}}, {"branches": 3, "range_cm-1": [737, 775], "kinetic_energy_percent": {"B": 77, "O": 23}}, {"branches": 3, "range_cm-1": [933, 951], "kinetic_energy_percent": {"O": 99}}, {"branches": 6, "range_cm-1": [1231, 1367], "kinetic_energy_percent": {"B": 73, "O": 27}}], "zero_point_energy_meV_per_atom": 86.3, "vibrational_free_energy_meV_per_atom": {"50 K": 86, "100 K": 85, "200 K": 76, "298 K": 61, "600 K": -19, "1000 K": -177}, "vibrational_entropy_J_per_K_mol_atoms": {"50 K": 1.3, "100 K": 4.6, "200 K": 11.9, "298 K": 18.1, "600 K": 31.8, "1000 K": 43.5}, "isochoric_heat_capacity_J_per_K_mol_atoms": {"50 K": 2.6, "100 K": 7.4, "200 K": 13.8, "298 K": 17.1, "600 K": 21.8, "1000 K": 23.6}, "isochoric_specific_heat_at_298_K_J_per_g_K": 0.603, "mean_on_site_force_constant_N_per_m": {"Ca": 142, "Tb": 228, "B": 626, "O": 290}, "rms_displacement_along_one_axis_at_298_K_Å": null, "rms_displacement_along_one_axis_at_0_K_Å": null, "rms_displacement_by_axis_at_298_K_Å": null}, "ground_state": {"method": "r²SCAN", "program": "our DFT code", "energy_above_hull_meV_per_atom": 2, "magnetic_order_without_4f_moments": "none"}, "notes_on_the_results": {"notes": ["No mode is imaginary at the wavevectors that were calculated. Between them the interpolation dips to 13i cm⁻¹ in a few modes, which is probably its own error. Calculated directly at q = (1/4, 1, 1/8), where it gave 10i, the lowest mode is 21 cm⁻¹.", "The zone's boundary is listed only where a wave doubles the cell. The softest mode there has 42% of its kinetic energy on Tb, 38% on O and 19% on Ca. O moves furthest.", "The displacements are unsettled and may be far off, and the sums at 50 to 200 K are less sure than the rest, since they rest on the longest waves, which the interpolation makes too soft."]}, "run_times": {"this_property": ["Our DFT code, r²SCAN single point, 2 runs (18 atoms): 19 s (72 k-points) and 27 s (80 k-points) on 4 vCPUs (AMD EPYC).", "Our DFT code, r²SCAN single point, 282 runs: from 8 s (18 atoms, 80 k-points) to 87 s (144 atoms, 9 k-points) on 16 vCPUs, summing to 1.7 h.", "Our DFT code, r²SCAN DFPT permittivity and Born charges with their ground state (18 atoms, 48 k-points): 79 s on 16 vCPUs (AMD EPYC).", "phonopy, phonon spectrum and thermal properties from given force constants (18 atoms): 7 s on 4 vCPUs (AMD EPYC).", "phonopy, phonon density of states from given force constants (18 atoms): 4 s on 4 vCPUs (AMD EPYC).", "phonopy, phonon dispersion from given force constants (18 atoms): 2 s on 4 vCPUs (AMD EPYC).", "Together these used 28 vCPU-hours."]}}